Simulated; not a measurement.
{"formula": "TlCd2F5", "space_group": "Cmcm", "property": "relaxed structure and formation energy", "method": {"name": "r²SCAN", "program": "our DFT code", "known_error": "On oxides and halides in our tests, it missed measured formation enthalpies by 0.07 eV per atom and volumes by 1% on average. Its competing phases and elements may have used any of our builds. Put on one zero, their energies agreed within 0.13 meV per atom in nine of ten, but about one magnetic run in fifty ended in another state."}, "notes": ["The values with spin–orbit coupling rest on a further run, with no atom moved. All the others leave it out. In our tests on six compounds, our DFT code and VASP differed by 0.01 eV per atom on average in the coupling's effect on the formation energy.", "The hull is built from a list of measured and predicted phases of these elements, in the same method. Most of those were relaxed by a learned potential and then loosely by DFT, which in a few left the potential's cell as it was.", "Without spin–orbit coupling, which lowers free atoms of Tl, Pb, Bi and Po, the cohesive energy is too high.", "A label such as F1 counts that element's sites, in the structure's order.", "The formation energy is relative to hcp Tl, hcp Cd and F₂ molecules.", "Our list of phases has no other structure of this formula, so none was compared.", "Without spin–orbit coupling, the gap in r²SCAN of a halide of Tl or Pb is typically about 10% too narrow."], "values": {"formation_energy_eV_per_atom": -2.3, "energy_above_hull_meV_per_atom": 48, "cohesive_energy_eV_per_atom": 3.38, "band_gap_eV": 3.52, "gap_is_direct": false, "least_direct_gap_eV": 4.01, "density_g_per_cm3": 6.26, "volume_Å3_per_atom": 17.37, "magnetic_order": "none", "formation_energy_with_spin_orbit_eV_per_atom": -2.274, "band_gap_with_spin_orbit_eV": 3.46, "least_direct_gap_with_spin_orbit_eV": 3.95, "dimensions_of_bonding": 3, "is_polar": false, "nearest_neighbours_Å": {"Cd–F": 2.21, "Tl–F": 2.61}, "neighbours": {"Tl": "5 F (1 at 2.61 and 4 at 2.70 Å) [distorted TlF₅ square pyramid]", "Cd": "6 F at 2.21 to 2.28 Å [CdF₆ octahedron, angles 76 to 101°]", "F1": "2 Cd at 2.21 Å (146° apart) and 1 Tl at 2.61 Å", "F2": "3 Cd (2 at 2.27 and 1 at 2.28 Å)", "F3": "2 Cd at 2.22 and 2.23 Å (104° apart) and 2 Tl at 2.70 Å"}, "shortest_distances_of_other_pairs_Å": {"Cd–Cd": 3.5, "Tl–Cd": 3.87}, "lowest_mixture_of_other_formulas": [{"formula": "TlCdF3", "space_group": "Pbam", "share_of_atoms": 0.625, "formation_energy_eV_per_atom": -2.26, "structure_is_from": "the Materials Project"}, {"formula": "CdF2", "space_group": "Fm-3m", "share_of_atoms": 0.375, "formation_energy_eV_per_atom": -2.495, "structure_is_from": "the Materials Project"}], "energy_above_that_mixture_meV_per_atom": 48}, "structure": {"cell": {"a": 4.419, "b": 11.247, "c": 11.186}, "sites": [["Tl", "4c", 0, 0.0677, 0.25], ["Cd", "8f", 0, 0.3569, 0.0612], ["F", "4c", 0, 0.2997, 0.25], ["F", "8f", 0, 0.1748, 0.5276], ["F", "8f", 0, 0.4529, 0.6128]], "relaxed_in": "r²SCAN", "before_relaxation": {"source": "a calculated one from the Alexandria database", "space_group": "Cmcm", "cell": {"a": 4.453, "b": 11.777, "c": 11.335}, "sites": [["Tl", "4c", 0, 0.0805, 0.25], ["Cd", "8f", 0, 0.3589, 0.0595], ["F", "4c", 0, 0.3049, 0.25], ["F", "8f", 0, 0.1785, 0.5247], ["F", "8f", 0, 0.4569, 0.613]]}}, "notes_on_the_results": {"notes": ["DFT reaches this structure both by itself and after a learned potential has taken the relaxation's first steps. No distortion of lower symmetry was looked for, except any that an order of spins or orbitals brings, so the crystal may be unstable against one.", "Through its 5 F, Tl shares edges with 2 Tl, and corners with 10 Cd. Through its 6 F, Cd shares edges with 3 Cd, and corners with 5 Tl and 3 Cd (Cd–F–Cd 146 to 154°).", "No moments survive from a start with parallel spins.", "The band gap is indirect, from a point near k = (0.55, 0.08, 0) to Γ. The least direct gap lies at the zone-boundary point k = (0, 1, 0). Here k is in the reciprocal axes of the conventional cell."]}, "run_times": {"relaxation_and_ground_state": ["The learned potential PET-MAD, first guess at the structure, which DFT may not use (16 atoms): 12 s on 4 vCPUs (Intel Xeon).", "Our DFT code, r²SCAN single point, 3 runs (16 atoms): from 14 s (24 k-points) to 31 s (30 k-points, spin-polarised) on 4 vCPUs (Intel Xeon), summing to 74 s.", "Our DFT code, r²SCAN relaxation, 2 runs (16 atoms): 31 s (30 k-points, 7 steps) and 34 s (24 k-points, 6 steps) on 4 vCPUs (Intel Xeon).", "Our DFT code, r²SCAN relaxation (16 atoms, 180 k-points, 2 steps): 11 s on 16 vCPUs (Intel Xeon).", "Our DFT code, r²SCAN single point with band energies (16 atoms, 30 k-points, bands at 57 k-points): 11 s on 16 vCPUs (Intel Xeon).", "Our DFT code, r²SCAN single point with band energies (16 atoms, 30 k-points, bands at 24 k-points): 16 s on 4 vCPUs (Intel Xeon).", "Our DFT code, r²SCAN+SOC single point with band energies (16 atoms, 24 k-points, bands at 9 k-points): 13 s on 16 vCPUs (Intel Xeon).", "Together these used 20 vCPU-minutes."]}}